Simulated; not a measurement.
{"material": "amorphous In₈₄Zn₁₆ oxide", "nominal_atomic_percent": {"In": 34.71, "O": 58.68, "Zn": 6.61}, "how_its_cells_were_made": "The learned potential PET-MAD-S 1.6 cooled 6 melts of about 98 atoms (starting temperature 3100 to 3700 K) at 68 to 250 K/ps, with its pressure corrected to DFT's, to 45% of their starting temperature, and then to 300 K in a few ps. VASP, in r²SCAN+rVV10 without spin, then relaxed each glass's atoms and volume at 0 K. Springs kept the hot anions from pairing. So fast a quench leaves more disorder than a real glass has, and the composition may really crystallise or unmix.", "cell": "Number 2 of 6. One cell's values scatter about the glass's.", "atoms_in_the_cell": {"In": 34, "O": 57, "Zn": 6}, "structure": {"method": "A learned potential's quench, last relaxed in r²SCAN+rVV10 by our DFT code.", "cubic_cell_side_angstrom": 10.883, "positions_angstrom": {"In": [[10.18, 10.87, 9.04], [1.05, 10.6, 6.32], [5.3, 2.42, 10.85], [2.8, 2.67, 5.4], [4.48, 10.36, 6.45], [1.51, 6.8, 6.47], [2.92, 0.15, 10.15], [6.02, 5.68, 10.46], [10.6, 5.72, 1.35], [2.14, 5.46, 3.59], [6.09, 1.52, 4.38], [5.26, 4.84, 2.9], [10.81, 8.69, 3.74], [1.82, 2.57, 8.32], [8.32, 3.46, 2.23], [4.41, 5.43, 6.05], [2.79, 7.92, 1.24], [0.41, 2.49, 0.76], [1.22, 7.7, 9.42], [7.88, 7.1, 2.18], [9.28, 8.73, 7.04], [4.6, 7.89, 3.86], [5.13, 2.8, 7.84], [9.49, 2.03, 6.44], [8.83, 0.1, 1.59], [10.07, 5.15, 4.68], [5.71, 10.3, 1.86], [4.41, 7.91, 8.96], [2.42, 10.66, 3.21], [8.4, 2.82, 9.94], [6.46, 10.67, 9.49], [8.35, 8.2, 9.93], [2.79, 4.82, 0.13], [9.63, 5.15, 8.23]], "O": [[6.67, 5.44, 1.5], [4.55, 0.98, 3.02], [9.72, 1.12, 10.64], [2.8, 8.98, 10.32], [4.96, 4.09, 9.64], [0.25, 8.44, 5.95], [1.45, 3.53, 10.08], [3.67, 6.4, 2.45], [1.99, 1.89, 3.66], [2.61, 7.87, 7.86], [9.82, 2.96, 8.29], [7.24, 2.37, 0.81], [9.69, 3.94, 0.53], [8.73, 5.06, 6.27], [9.79, 3.05, 4.63], [7.45, 9.97, 0.39], [0.33, 10.72, 4.28], [1.37, 9.08, 2.3], [5.82, 6.24, 4.53], [3.68, 1.78, 9.06], [3.12, 6.88, 5.11], [1.33, 6.57, 0.3], [6.3, 7.7, 9.99], [0.3, 6.61, 3.36], [3.78, 4.17, 4.29], [3.95, 6.48, 10.53], [4.2, 3.65, 1.35], [0.55, 6.05, 8.21], [4.83, 9.93, 8.4], [8.3, 8.22, 5.31], [10.4, 8.81, 9.19], [7.47, 1.87, 5.95], [1.36, 4.31, 1.89], [4.62, 1.56, 6.04], [6.65, 1.83, 9.06], [6.05, 4.3, 6.75], [6.39, 8.38, 2.71], [8.53, 7.05, 8.09], [6.72, 3.43, 3.66], [9.84, 1.8, 2.25], [2.8, 10.16, 5.33], [2.06, 1.11, 1.0], [9.13, 7.01, 0.54], [9.1, 9.09, 2.65], [8.14, 9.88, 8.57], [8.95, 5.36, 2.93], [1.12, 4.97, 5.42], [5.44, 6.89, 7.31], [1.1, 1.93, 6.44], [7.26, 0.26, 3.13], [9.94, 0.0, 6.93], [5.67, 9.26, 5.19], [3.26, 3.85, 7.12], [1.35, 0.34, 8.64], [4.94, 0.33, 0.12], [3.94, 9.3, 2.43], [7.77, 4.79, 9.31]], "Zn": [[6.59, 7.59, 5.89], [3.22, 2.27, 2.21], [7.02, 5.75, 7.72], [0.04, 1.71, 3.86], [7.58, 9.46, 4.05], [7.43, 3.83, 5.47]]}}, "density": {"method": "The volume that VASP's r²SCAN+rVV10 gave after the learned potential's quench.", "known_error": "It was 4% from the measured density (root mean square) in 45 oxide glasses and dense films.", "g_per_cm3": 6.71}, "thermal_conductivity": {"method": "Calculated by the harmonic theory of Allen and Feldman, in r²SCAN+rVV10 without spin, by our plane-wave PAW DFT code. That relaxed the cell's atoms again at its volume, to 0.003 eV/Å, and found its force constants by perturbation theory, at 500 eV and Γ. They were interpolated to 4×4×4 wavevectors, with the long-ranged forces of the Born charges. A mode's diffusivity sums its couplings to the others by the heat flux, and we gave that sum's delta function a Gaussian's standard deviation of 1 meV, which is four spacings of the lower half of the modes. The modes have Bose–Einstein statistics, and the structure is frozen at every temperature. Anharmonicity, the long free paths of sound waves, any electrons' heat and a film's interfaces are left out.", "known_error": "It usually reads low, and it failed its check on films. For about 55 bulk oxide glasses at room temperature, it gave a median 0.8 of the measured value, and 0.65 to 1.1 for eight in ten. About a quarter of those were measured as diffusivities, which we multiplied by our own heat capacities. For 19 oxide and nitride films the median was 0.8 too, but that range was 0.5 to 1.6, and it predicted the changes between one laboratory's films no better than assuming none. In–Zn and In–Ga–Zn oxides read 0.45 to 0.75, and no oxide of Hf or Zr could be checked. Other temperatures are nearly unchecked, and the cold values can be much lower still, as Si₃N₄'s was at 100 K.", "at_300_k_w_per_m_k": 0.782, "along_x_y_and_z_at_300_k_w_per_m_k": [0.8, 0.767, 0.78], "by_temperature_w_per_m_k": {"100 K": 0.439, "150 K": 0.578, "200 K": 0.674, "250 K": 0.738, "300 K": 0.782, "400 K": 0.835, "500 K": 0.863, "600 K": 0.879}}, "dielectric_response": {"method": "Perturbation theory in r²SCAN+rVV10 by our DFT code, on a shifted 2×2×2 mesh, with the ions' part from the harmonic modes at Γ. One soft mode can dominate that part in a cell.", "known_error": "These weren't themselves checked against measurements. In 356 oxide cells both constants were a median 2% above those of a method in VASP, whose static constant erred by about 25% against measured oxides. That one was 1.6 to 1.8 times too high for five of nine films with much La or Zr, and only 0.4 to 0.6 of the four highest measured constants, those of Nb₂O₅, SrTa₂O₆, LaLuO₃ and a bismuth borate.", "electronic_dielectric_constant": 4.54, "static_dielectric_constant": 15.0, "mean_born_charges_e": {"In": 3.24, "O": -2.15, "Zn": 2.08}}, "notes_on_the_results": {"remarks": ["3 of the 6 melts showed Bragg peaks at first, and ended amorphous only when cooled again, faster."]}, "run_times": ["r²SCAN+rVV10 relaxation, perturbation theory with a field and Allen–Feldman sums in our DFT code (97 atoms): 500 s on 16 vCPUs (AMD EPYC)."]}